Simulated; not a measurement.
{"formula": "Hf3N4", "space_group": "C2/m", "property": "refractive index and optical absorption", "method": {"name": "r²SCAN by independent particles, moved to HSE06's gap, without excitons, local fields, phonons or spin–orbit coupling", "program": "dft", "known_error": "In our tests on 54 crystals with direct gaps over 1.2 eV, it missed the refractive index measured below the gap by 3% on average, while Abbe numbers were about a quarter too high, and absorption near the edge was often only half the measured."}, "notes": ["The onsets share the error of HSE06's gap. In our tests on 150 semiconductors to which it gave 1 to 4 eV, HSE06 missed the measured gap by 0.3 eV on average, and was up to about 1 eV too narrow in ionic ones.", "Coordinates of k are in the reciprocal axes of the conventional cell.", "The remaining notes are on the crystal's structure and ground state.", "The gap in r²SCAN is typically 20 to 30% too narrow, by our tests."], "caution": "Some of these results are doubtful; see the notes after them.", "values": {"refractive_index_at_long_wavelengths": 2.81, "electronic_permittivity": 7.89, "refractive_index_at_589_nm": 3.1, "refractive_index_at_589_nm_by_polarisation": {"at 48° from a": 2.96, "at 33° from c": 3.11, "along b": 3.23}, "birefringence_at_long_wavelengths": 0.205, "birefringence_at_589_nm": 0.272, "abbe_number": null, "onset_of_direct_absorption_at_1_per_μm_eV": 2.15, "onset_above_band_gap_eV": 0.26, "onset_of_direct_absorption_at_10_per_μm_eV": 2.74, "direct_absorption_at_589_nm_per_μm": 0.93, "efficiency_of_an_ideal_solar_cell_0.5_μm_thick_by_direct_absorption_percent": 17.7}, "structure": {"cell": {"a": 10.579, "b": 3.201, "c": 5.631, "beta": 105.48}, "sites": [["Hf", "2a", 0, 0, 0], ["Hf", "4i", 0.2272, 0, 0.7262], ["N", "4i", 0.1547, 0, 0.3401], ["N", "4i", 0.3799, 0, 0.1098]], "relaxed_in": "r²SCAN", "starting_structure": "a calculated one from the Open Quantum Materials Database"}, "ground_state": {"method": "r²SCAN", "program": "dft", "energy_above_hull_meV_per_atom": 0, "magnetic_order": "none"}, "notes_on_the_results": {"notes": ["Every transition is moved up by 0.60 eV, which makes the least direct gap 1.93 eV, as in HSE06. The band gap in HSE06 is 1.89 eV, and without phonons nothing is absorbed between the two.", "The transition across r²SCAN's least direct gap, at the zone-boundary point k = (1, 0, −0.5), is weak: its Kane energy 2|p|²/m is 0.46 eV, as a mean over polarisations. The first transition at that point whose mean Kane energy is 1 eV or more lies 1.33 eV higher.", "Some polarisation reaches 1 per μm at 1.95 eV, and at 2.68 eV all of them do, a spread of 0.73 eV. The first polarisation lies at 22° from a and the last along b, 90° apart.", "Up to 9 eV, the mean ε₂, smoothed, has peaks of 6.9 at 3.7 eV and 7.8 at 4.5 eV.", "Light of 589 nm lies above the direct gap, so the index there is the real part of a complex one, which we haven't tested and which can change fast with the wavelength. The mean index rises by 0.3252 from 656 to 486 nm, for an Abbe number of 6.5, which doesn't count, since the crystal absorbs at or near those wavelengths.", "Sunlight (AM1.5G) offers 17.3 mA/cm² above the band gap of 1.89 eV, of which a film 500 nm thick on a mirror, with no reflection at its front, absorbs 12.2. With only the radiative loss of a perfect absorber with that gap, a film's efficiency would be 17.7%."]}, "run_times": {"this_property": ["HSE06 single point with band energies (7 atoms, 196 k-points, bands at 4 k-points): 19 s on 16 vCPUs (AMD EPYC).", "r²SCAN single point with independent-particle optics, 2 runs (7 atoms, 200 k-points): 13 s (1 k-point for the optics, 25 empty bands) and 5.9 min (36 empty bands) on 4 vCPUs (AMD EPYC).", "Together these used 30 vCPU-minutes."]}}